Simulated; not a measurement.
{"formula": "K2Rh2SnO6", "space_group": "C2/m", "property": "refractive index and optical absorption", "method": {"name": "r²SCAN by independent particles, moved to HSE06's gap, without excitons, local fields, phonons or spin–orbit coupling", "program": "dft", "known_error": "In our tests on 54 crystals with direct gaps over 1.2 eV, it missed the refractive index measured below the gap by 3% on average, while Abbe numbers were about a quarter too high, and absorption near the edge was often only half the measured."}, "notes": ["If this gap lies between the filled and the empty d levels of Rh, excitations within that shell can absorb light far below it.", "The onsets share the error of HSE06's gap. In our tests on 13 compounds of Ru, Rh or Os without moments, to which it gave under 2.3 eV, HSE06's gap was always wider than the measured one, by 0.35 eV on average.", "Coordinates of k are in the reciprocal axes of the conventional cell.", "The remaining notes are on the crystal's structure and ground state.", "In our tests on compounds of Rh, Ir, Pd, Pt or Au with oxygen or a halogen, the gap in r²SCAN was typically 30 to 50% narrower than HSE06's, which may itself be too wide."], "values": {"refractive_index_at_long_wavelengths": 2.06, "electronic_permittivity": 4.24, "refractive_index_at_589_nm": 2.12, "refractive_index_at_589_nm_by_polarisation": {"perpendicular to the ab plane": 1.92, "along a": 2.22, "along b": 2.22}, "birefringence_at_long_wavelengths": 0.26, "birefringence_at_589_nm": 0.3, "abbe_number": 22, "onset_of_direct_absorption_at_1_per_μm_eV": 3.85, "onset_above_band_gap_eV": 0.13, "onset_of_direct_absorption_at_10_per_μm_eV": 4.34, "direct_absorption_at_589_nm_per_μm": 0, "efficiency_of_an_ideal_solar_cell_0.5_μm_thick_by_direct_absorption_percent": 0.2}, "structure": {"cell": {"a": 5.402, "b": 9.442, "c": 6.389, "beta": 108.06}, "sites": [["K", "4g", 0, 0.1711, 0], ["Rh", "4h", 0, 0.3336, 0.5], ["Sn", "2c", 0, 0, 0.5], ["O", "4i", 0.275, 0, 0.3301], ["O", "8j", 0.2285, 0.169, 0.6689]], "relaxed_in": "r²SCAN", "starting_structure": "a calculated one from the Alexandria database"}, "ground_state": {"method": "r²SCAN", "program": "dft", "energy_above_hull_meV_per_atom": 0, "magnetic_order": "none"}, "notes_on_the_results": {"notes": ["Every transition is moved up by 1.59 eV, which makes the least direct gap 3.80 eV, as in HSE06. The band gap in HSE06 is 3.72 eV, and without phonons nothing is absorbed between the two.", "The transition across r²SCAN's least direct gap, at a point near k = (0.21, 1, 0.23), is weak: its Kane energy 2|p|²/m is 0.01 eV, as a mean over polarisations. The first transition at that point whose mean Kane energy is 1 eV or more lies 2.12 eV higher.", "The polarisations' onsets lie close together: their spread, from where one reaches 1 per μm to where all do, is 0.04 eV.", "Up to 11 eV, the mean ε₂, smoothed by 0.1 eV, has peaks of 3.8 at 4.8 eV, 4.7 at 6.1 eV, 8.5 at 7.3 eV and 5.9 at 8.2 eV."]}, "run_times": {"this_property": ["HSE06 single point with band energies (11 atoms, 80 k-points, bands at 6 k-points): 25 s on 16 vCPUs (Intel Xeon).", "r²SCAN single point with independent-particle optics (11 atoms, 100 k-points, 95 bands, k·p interpolation between the k-points): 98 s on 4 vCPUs (Intel Xeon).", "r²SCAN single point with independent-particle optics (11 atoms, 100 k-points, 1 k-point for the optics, 27 empty bands): 18 s on 4 vCPUs (Intel Xeon).", "Together these used 14 vCPU-minutes."]}}